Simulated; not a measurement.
{"series": "Binding of CH₄N₂O, to give M(II) with 1 × urea, at a net charge of +2", "what_changes": "the element M", "about": "These values are gathered from the members' own records, and the series may have further members that aren't given here. A pair of members is compared in the methods that have both. The methods disagree on it if two put it in opposite orders, each by more than any stated margin, and it's otherwise too close to tell if one is within that margin. Signs are counted likewise. A percentage is null where the mean size is within the margin. Agreement between methods doesn't show that they're right.", "quantities": [{"quantity": "log₁₀ K of binding, with 12 outer waters", "methods_and_checks": ["Single points in def2-TZVPD and SMD water, with any CCSD(T) in a local approximation (DLPNO) and near its basis limit, on B3LYP-D4's structures and vibrations of the lowest forms that a learned potential proposed, at 25 °C. Any CCSD(T) has ωB97M-V's outer waters. All methods share their arrangements, which scatter by about 6 kJ/mol a solute, so small differences between members may be chance. Against 553 binding constants that were measured, or follow from measured constants, ωB97M-V's values with 12 outer waters were 2.5 powers of ten off on average (50% of their mean size), with a mean error of +1.8. The other methods' average misses were: PBE0-D3(BJ) 3.3, r²SCAN-D4 2.9, CCSD(T) 2.5 (on 131). Between like-charged cases that differ only in the ion or the ligand, the 2741 changes were off by 67% of their measured mean size, and 92% of the 1754 of a power of ten or more had the right sign. Within one oxidation state, the 2708 changes were off by 67% of their measured mean size, and 92% of the 1736 of a power of ten or more had the right sign. The check of ωB97M-V, whose marks were 2 powers of ten, 50% and 85%, was missed."], "members": [{"member": "Co", "note": "[Co(H₂O)₆]²⁺ + CH₄N₂O ⇌ [Co(CH₄N₂O)(H₂O)₅]²⁺ + H₂O. Its record lists a doubt.", "ωB97M-V": 1.9, "PBE0-D3(BJ)": 1.3, "r²SCAN-D4": 1.4}, {"member": "Ni", "note": "[Ni(H₂O)₆]²⁺ + CH₄N₂O ⇌ [Ni(CH₄N₂O)(H₂O)₅]²⁺ + H₂O. Its record lists a doubt.", "ωB97M-V": 0.8, "PBE0-D3(BJ)": 1.4, "r²SCAN-D4": 1.0}, {"member": "Cu", "note": "[Cu(H₂O)₆]²⁺ + CH₄N₂O ⇌ [Cu(CH₄N₂O)(H₂O)₅]²⁺ + H₂O.", "ωB97M-V": 0.8, "PBE0-D3(BJ)": 0.8, "r²SCAN-D4": 0.4}, {"member": "Zn", "note": "[Zn(H₂O)₆]²⁺ + CH₄N₂O ⇌ [Zn(CH₄N₂O)(H₂O)₅]²⁺ + H₂O.", "ωB97M-V": 0.4, "PBE0-D3(BJ)": 0.7, "r²SCAN-D4": 0.6, "CCSD(T)": 0.1}], "agreement": {"margin": 0.5, "all methods": {"on_each_member's_sign": {"agree": 2, "disagree": 0, "too_close_to_tell": 2}, "on_each_pair's_order": {"agree": 1, "disagree": 0, "too_close_to_tell": 5}}, "PBE0-D3(BJ) against ωB97M-V": {"on_each_member's_sign": {"agree": 3, "disagree": 0, "too_close_to_tell": 1}, "on_each_pair's_order": {"agree": 1, "disagree": 0, "too_close_to_tell": 5}, "mean_difference": 0.075, "mean_absolute_difference_as_percent_of_the_mean_size": 38.5, "mean_absolute_difference_in_changes_between_members_as_percent_of_their_mean_size": 86.7}, "r²SCAN-D4 against ωB97M-V": {"on_each_member's_sign": {"agree": 2, "disagree": 0, "too_close_to_tell": 2}, "on_each_pair's_order": {"agree": 2, "disagree": 0, "too_close_to_tell": 4}, "mean_difference": -0.125, "mean_absolute_difference_as_percent_of_the_mean_size": 33.3, "mean_absolute_difference_in_changes_between_members_as_percent_of_their_mean_size": 60.0}}}, {"quantity": "log₁₀ K of binding, with no outer waters", "methods_and_checks": ["Single points in def2-TZVPD and SMD water, with any CCSD(T) in a local approximation (DLPNO) and near its basis limit, on B3LYP-D4's structures and vibrations of the lowest forms that a learned potential proposed, at 25 °C. Each species' form was chosen by ωB97M-V, allowing for outer waters, and so needn't be its lowest without them, or in another method. Against 553 binding constants that were measured, or follow from measured constants, ωB97M-V's values with no outer waters were 9.3 powers of ten off on average (185% of their mean size), with a mean error of +9.3. The other methods' average misses were: PBE0-D3(BJ) 10.0, r²SCAN-D4 10.1, LC-ωPBE-D3(BJ) 10.4, CCSD(T) 9.1 (on 188). Between like-charged cases that differ only in the ion or the ligand, the 2741 changes were off by 121% of their measured mean size, and 93% of the 1754 of a power of ten or more had the right sign. Within one oxidation state, the 2708 changes were off by 120% of their measured mean size, and 93% of the 1736 of a power of ten or more had the right sign. The check of ωB97M-V, whose marks were 2 powers of ten, 50% and 85%, was missed."], "members": [{"member": "Co", "note": "[Co(H₂O)₆]²⁺ + CH₄N₂O ⇌ [Co(CH₄N₂O)(H₂O)₅]²⁺ + H₂O. Its record lists a doubt.", "ωB97M-V": 0.8, "PBE0-D3(BJ)": 0.8, "r²SCAN-D4": 0.8, "LC-ωPBE-D3(BJ)": 0.7}, {"member": "Ni", "note": "[Ni(H₂O)₆]²⁺ + CH₄N₂O ⇌ [Ni(CH₄N₂O)(H₂O)₅]²⁺ + H₂O. Its record lists a doubt.", "ωB97M-V": 1.5, "PBE0-D3(BJ)": 1.5, "r²SCAN-D4": 1.5, "LC-ωPBE-D3(BJ)": 1.5}, {"member": "Cu", "note": "[Cu(H₂O)₆]²⁺ + CH₄N₂O ⇌ [Cu(CH₄N₂O)(H₂O)₅]²⁺ + H₂O.", "ωB97M-V": 2.5, "PBE0-D3(BJ)": 2.8, "r²SCAN-D4": 3.1, "LC-ωPBE-D3(BJ)": 2.8}, {"member": "Zn", "note": "[Zn(H₂O)₆]²⁺ + CH₄N₂O ⇌ [Zn(CH₄N₂O)(H₂O)₅]²⁺ + H₂O.", "ωB97M-V": 0.4, "PBE0-D3(BJ)": 0.5, "r²SCAN-D4": 0.4, "LC-ωPBE-D3(BJ)": 0.4, "CCSD(T)": 0.1}], "agreement": {"margin": 0.5, "all methods": {"on_each_member's_sign": {"agree": 3, "disagree": 0, "too_close_to_tell": 1}, "on_each_pair's_order": {"agree": 5, "disagree": 0, "too_close_to_tell": 1}}, "PBE0-D3(BJ) against ωB97M-V": {"on_each_member's_sign": {"agree": 3, "disagree": 0, "too_close_to_tell": 1}, "on_each_pair's_order": {"agree": 5, "disagree": 0, "too_close_to_tell": 1}, "mean_difference": 0.1, "mean_absolute_difference_as_percent_of_the_mean_size": 7.7, "mean_absolute_difference_in_changes_between_members_as_percent_of_their_mean_size": 14.3}, "r²SCAN-D4 against ωB97M-V": {"on_each_member's_sign": {"agree": 3, "disagree": 0, "too_close_to_tell": 1}, "on_each_pair's_order": {"agree": 5, "disagree": 0, "too_close_to_tell": 1}, "mean_difference": 0.15, "mean_absolute_difference_as_percent_of_the_mean_size": 11.5, "mean_absolute_difference_in_changes_between_members_as_percent_of_their_mean_size": 25.7}, "LC-ωPBE-D3(BJ) against ωB97M-V": {"on_each_member's_sign": {"agree": 3, "disagree": 0, "too_close_to_tell": 1}, "on_each_pair's_order": {"agree": 5, "disagree": 0, "too_close_to_tell": 1}, "mean_difference": 0.05, "mean_absolute_difference_as_percent_of_the_mean_size": 7.7, "mean_absolute_difference_in_changes_between_members_as_percent_of_their_mean_size": 17.1}}}, {"quantity": "the product's shortest bond from the centre to that ligand, in Å", "methods_and_checks": ["B3LYP-D4 in C-PCM water, with no outer waters. Each species' form was chosen by ωB97M-V, allowing for outer waters, and so needn't be its lowest without them, or in another method."], "members": [{"member": "Co", "note": "In [Co(CH₄N₂O)(H₂O)₅]²⁺.", "B3LYP-D4": 2.054}, {"member": "Ni", "note": "In [Ni(CH₄N₂O)(H₂O)₅]²⁺.", "B3LYP-D4": 2.035}, {"member": "Cu", "note": "In [Cu(CH₄N₂O)(H₂O)₅]²⁺.", "B3LYP-D4": 1.952}, {"member": "Zn", "note": "In [Zn(CH₄N₂O)(H₂O)₅]²⁺.", "B3LYP-D4": 2.046}]}]}